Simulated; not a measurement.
{"formula": "Na2Mg2(C2O4)3·2H2O", "space_group": "P2_1/c", "property": "band gap", "method": {"name": "HSE06, without phonons or spin–orbit coupling, but for the values that name the coupling", "program": "dft", "known_error": "In our tests on crystals other than halides to which it gave 4 to 6 eV, HSE06 missed 14 measured band gaps by 0.4 eV on average, nearly always too narrow, and 28 edges of absorption by as much, either way."}, "notes": ["HSE06's band edges were sought on its k-mesh, at points where the ground state's bands lie at or near their edges, and where its own levels pointed to a narrower gap. So a place that symmetry doesn't fix is usually taken from those bands, and is only rough.", "Coordinates of k are in the reciprocal axes of the conventional cell."], "values": {"band_gap_eV": 5.49, "gap_type": "direct", "valence_top_at": "near k = (0.08, 0, 0.19)", "conduction_bottom_at": "near k = (0.08, 0, 0.19)", "least_direct_gap_eV": 5.49, "band_gap_with_spin_orbit_eV": 5.49}, "structure": {"cell": {"a": 5.84, "b": 15.516, "c": 6.809, "beta": 100.51}, "sites": [["Na", "4e", 0.0342, 0.1827, 0.1913], ["Mg", "4e", 0.2312, 0.1001, 0.79], ["H", "4e", 0.3356, 0.0271, 0.1472], ["H", "4e", 0.4615, 0.1189, 0.1577], ["C", "4e", 0.0039, 0.5371, 0.076], ["C", "4e", 0.297, 0.6486, 0.7111], ["C", "4e", 0.4434, 0.7327, 0.7375], ["O", "4e", 0.08, 0.6567, 0.6712], ["O", "4e", 0.1038, 0.1045, 0.4867], ["O", "4e", 0.1155, 0.5244, 0.2492], ["O", "4e", 0.3225, 0.0859, 0.093], ["O", "4e", 0.346, 0.2241, 0.7781], ["O", "4e", 0.346, 0.6992, 0.2734], ["O", "4e", 0.4123, 0.5797, 0.7312]], "relaxed_in": "r²SCAN+rVV10", "starting_structure": "a measured one from the Crystallography Open Database"}, "ground_state": {"method": "r²SCAN+rVV10", "program": "dft", "energy_above_hull_meV_per_atom": 72, "band_gap_eV": 4.15, "magnetic_order": "none"}, "notes_on_the_results": {"notes": ["The valence bands are as high at Γ, to within 0.01 eV.", "Spin–orbit coupling doesn't change the gap in r²SCAN on this structure, and so is taken not to change HSE06's."]}, "run_times": {"this_property": ["HSE06 single point with band energies (56 atoms, 10 k-points, bands at 9 k-points): 44 s on 16 vCPUs (AMD EPYC).", "r²SCAN single point, 2 runs (56 atoms): 8 s (16 k-points) and 22 s (72 k-points) on 16 vCPUs (AMD EPYC).", "r²SCAN single point with band energies, 3 runs (56 atoms, 16 k-points): from 12 s (bands at 10 k-points) to 25 s (bands at 58 k-points) on 16 vCPUs (AMD EPYC), summing to 55 s.", "r²SCAN+SOC single point with band energies (56 atoms, 16 k-points, with a search for the band edges over many further k-points): 39 s on 16 vCPUs (AMD EPYC).", "Together these used 45 vCPU-minutes.", "Of these, the runs added for a study of the band edges with spin–orbit coupling (methods run: r²SCAN, r²SCAN+SOC) used 33 vCPU-minutes.", "A calculation may also rest on runs that weren't added for it."]}}